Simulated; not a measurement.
{"series": "V on Al's site in different crystals", "what_changes": "the host, in order of its band gap", "about": "These values are gathered from the members' own records, and the series may have further members that aren't given here. A pair of members is compared in the methods that have both. The methods disagree on it if two put it in opposite orders, each by more than any stated margin, and it's otherwise too close to tell if one is within that margin. Signs are counted likewise. A percentage is null where the mean size is within the margin. Agreement between methods doesn't show that they're right.", "quantities": [{"quantity": "the donor level, at which it stops being positive, in eV below the conduction-band bottom", "methods_and_checks": ["Each member is one guest atom in a supercell at one k-point, corrected for the cell's size, and usually by a larger cell in r²SCAN, which in narrow gaps has four. With VASP its structures were searched for in PBEsol and relaxed in r²SCAN, with rVV10 where that is named. The hybrids HSE06 and DD-RSH-CAM, in our DFT code, start mainly from those and from each other's, and r²SCAN's levels are set against HSE06's band edges, so the three aren't independent. Spin–orbit coupling is left out. Where an element has several sites, members may be on different ones. A value that isn't settled is left out, and the members' own records have further doubts. On 104 measured levels r²SCAN was 14% of the gap off on average, which passed our mark. It missed on 3d metals on a site and in Ge. On 105 measured levels HSE06 was 13% of the gap off on average, which passed our mark. It missed on 3d metals on a site, on interstitials and in Ge. On 98 measured levels DD-RSH-CAM was 16% of the gap off on average, which passed our mark. It missed on 3d metals on a site, on interstitials, in Ge, on single acceptors, on interstitial hydrogen and on 3d metals. The tests of the method as it's run here weren't blind: the calculation, and our rules for which values count, were refined after results on those cases had been seen, though nothing was fitted to them. In earlier blind tests against measurement, all three passed our mark on hydrogen and missed it on single donors, and r²SCAN passed it on 3d metals and missed it on single acceptors. A level in the gap is never negative, so the tally of signs says nothing here."], "members": [{"member": "In3AlAs4 (P-43m)", "note": "None was found in HSE06 and DD-RSH-CAM.", "r²SCAN+rVV10": 1.02}, {"member": "GaAlSb2 (P-4m2)", "note": "None was found in HSE06 and DD-RSH-CAM. None is counted, though there may be one, in r²SCAN+rVV10."}, {"member": "Al2SbAs (P-4m2)", "note": "None was found in each method."}, {"member": "Ga7AlAs8 (F-43m)", "note": "None was found in each method."}, {"member": "Al4Sb3As (P-43m)", "note": "None was found in each method."}, {"member": "Ga3AlAs4 (P-43m)", "note": "None was found in each method."}, {"member": "Al8SbAs7 (F-43m)", "note": "None was found in HSE06 and DD-RSH-CAM.", "r²SCAN": 1.52}, {"member": "AlSb (F-43m)", "note": "None was found in HSE06 and DD-RSH-CAM. None is counted, though there may be one, in r²SCAN+rVV10."}, {"member": "GaAlAs2 (P-4m2)", "note": "None was found in each method."}, {"member": "AlAs (F-43m)", "note": "None was found in HSE06 and DD-RSH-CAM.", "r²SCAN": 1.95}, {"member": "InAl3As4 (P-43m)", "note": "None was found in HSE06 and DD-RSH-CAM.", "r²SCAN": 1.94}, {"member": "Ga3AlP4 (P-43m)", "note": "None was found in HSE06 and DD-RSH-CAM.", "r²SCAN": 2.15}, {"member": "InAlP2 (P-4m2)", "note": "None was found in HSE06 and DD-RSH-CAM.", "r²SCAN": 1.97}, {"member": "AlP (F-43m)", "note": "None was found in DD-RSH-CAM.", "r²SCAN": 1.85, "HSE06": 2.2}, {"member": "GaAl3P4 (P-43m)", "note": "None was found in DD-RSH-CAM.", "r²SCAN": 1.94, "HSE06": 2.28}, {"member": "InAl3P4 (P-43m)", "note": "None was found in DD-RSH-CAM.", "r²SCAN": 1.91, "HSE06": 2.28}, {"member": "YAl3N4 (Cm)", "r²SCAN": 1.55, "HSE06": 1.83, "DD-RSH-CAM": 2.38}, {"member": "InAl7N8 (Cm)", "r²SCAN": 2.05, "HSE06": 2.37, "DD-RSH-CAM": 3.05}, {"member": "Al7BN8 (Cm)", "r²SCAN": 2.49, "HSE06": 2.79, "DD-RSH-CAM": 3.57}, {"member": "LaAlO3 (R-3c)", "r²SCAN": 2.29, "HSE06": 2.75, "DD-RSH-CAM": 3.44}, {"member": "GaAl7N8 (Cm)", "r²SCAN": 2.66, "HSE06": 2.97, "DD-RSH-CAM": 3.67}, {"member": "ScAl7N8 (Cm)", "r²SCAN": 2.59, "HSE06": 2.89, "DD-RSH-CAM": 3.55}, {"member": "AlN (P6_3mc)", "r²SCAN": 2.99, "HSE06": 3.28, "DD-RSH-CAM": 4.01}, {"member": "Y3Al5O12 (Ia-3d)", "r²SCAN": 3.06, "HSE06": 3.52, "DD-RSH-CAM": 4.77}, {"member": "MgAl2O4 (Fd-3m)", "r²SCAN": 4.11, "HSE06": 4.45, "DD-RSH-CAM": 5.78}, {"member": "Al2O3 (R-3c)", "r²SCAN": 5.05, "HSE06": 5.45, "DD-RSH-CAM": 6.73}, {"member": "AlF3 (R-3c)", "r²SCAN": 6.7, "HSE06": 7.08, "DD-RSH-CAM": 10.06}], "agreement": {"margin": 0.05, "all methods": {"on_each_member's_sign": {"agree": 14, "disagree": 0}, "on_each_pair's_order": {"agree": 88, "disagree": 0, "too_close_to_tell": 3}}, "HSE06 against r²SCAN": {"on_each_member's_sign": {"agree": 14, "disagree": 0}, "on_each_pair's_order": {"agree": 89, "disagree": 0, "too_close_to_tell": 2}, "mean_difference": 0.35, "mean_absolute_difference_as_percent_of_the_mean_size": 11.9, "mean_absolute_difference_in_changes_between_members_as_percent_of_their_mean_size": 4.5}, "DD-RSH-CAM against r²SCAN": {"on_each_member's_sign": {"agree": 11, "disagree": 0}, "on_each_pair's_order": {"agree": 54, "disagree": 0, "too_close_to_tell": 1}, "mean_difference": 1.41, "mean_absolute_difference_as_percent_of_the_mean_size": 43.5, "mean_absolute_difference_in_changes_between_members_as_percent_of_their_mean_size": 42.8}}}, {"quantity": "the acceptor level, at which it turns negative, in eV above the valence-band top", "methods_and_checks": ["Each member is one guest atom in a supercell at one k-point, corrected for the cell's size, and usually by a larger cell in r²SCAN, which in narrow gaps has four. With VASP its structures were searched for in PBEsol and relaxed in r²SCAN, with rVV10 where that is named. The hybrids HSE06 and DD-RSH-CAM, in our DFT code, start mainly from those and from each other's, and r²SCAN's levels are set against HSE06's band edges, so the three aren't independent. Spin–orbit coupling is left out. Where an element has several sites, members may be on different ones. A value that isn't settled is left out, and the members' own records have further doubts. On 104 measured levels r²SCAN was 14% of the gap off on average, which passed our mark. It missed on 3d metals on a site and in Ge. On 105 measured levels HSE06 was 13% of the gap off on average, which passed our mark. It missed on 3d metals on a site, on interstitials and in Ge. On 98 measured levels DD-RSH-CAM was 16% of the gap off on average, which passed our mark. It missed on 3d metals on a site, on interstitials, in Ge, on single acceptors, on interstitial hydrogen and on 3d metals. The tests of the method as it's run here weren't blind: the calculation, and our rules for which values count, were refined after results on those cases had been seen, though nothing was fitted to them. In earlier blind tests against measurement, all three passed our mark on hydrogen and missed it on single donors, and r²SCAN passed it on 3d metals and missed it on single acceptors. A level in the gap is never negative, so the tally of signs says nothing here."], "members": [{"member": "In3AlAs4 (P-43m)", "note": "None was found in r²SCAN+rVV10 and HSE06.", "DD-RSH-CAM": 1.02}, {"member": "GaAlSb2 (P-4m2)", "r²SCAN+rVV10": 0.98, "HSE06": 0.74, "DD-RSH-CAM": 0.51}, {"member": "Al2SbAs (P-4m2)", "r²SCAN+rVV10": 1.19, "HSE06": 0.98, "DD-RSH-CAM": 0.79}, {"member": "Ga7AlAs8 (F-43m)", "r²SCAN": 1.41, "HSE06": 1.33, "DD-RSH-CAM": 1.23}, {"member": "Al4Sb3As (P-43m)", "r²SCAN+rVV10": 1.11, "HSE06": 0.88, "DD-RSH-CAM": 0.65}, {"member": "Ga3AlAs4 (P-43m)", "r²SCAN": 1.48, "HSE06": 1.36, "DD-RSH-CAM": 1.25}, {"member": "Al8SbAs7 (F-43m)", "note": "None was found in r²SCAN.", "HSE06": 1.48, "DD-RSH-CAM": 1.35}, {"member": "AlSb (F-43m)", "r²SCAN+rVV10": 1.22, "HSE06": 0.95, "DD-RSH-CAM": 0.73}, {"member": "GaAlAs2 (P-4m2)", "r²SCAN": 1.59, "HSE06": 1.44, "DD-RSH-CAM": 1.32}, {"member": "AlAs (F-43m)", "r²SCAN": 1.84, "HSE06": 1.66, "DD-RSH-CAM": 1.55}, {"member": "InAl3As4 (P-43m)", "r²SCAN": 1.62, "HSE06": 1.43, "DD-RSH-CAM": 1.29}, {"member": "Ga3AlP4 (P-43m)", "r²SCAN": 1.83, "HSE06": 1.73, "DD-RSH-CAM": 1.7}, {"member": "InAlP2 (P-4m2)", "r²SCAN": 1.71, "HSE06": 1.54, "DD-RSH-CAM": 1.45}, {"member": "AlP (F-43m)", "r²SCAN": 2.21, "HSE06": 2.05, "DD-RSH-CAM": 2.04}, {"member": "GaAl3P4 (P-43m)", "r²SCAN": 2.12, "HSE06": 1.96, "DD-RSH-CAM": 1.93}, {"member": "InAl3P4 (P-43m)", "r²SCAN": 1.99, "HSE06": 1.81, "DD-RSH-CAM": 1.76}, {"member": "YAl3N4 (Cm)", "r²SCAN": 3.61, "HSE06": 3.53, "DD-RSH-CAM": 3.96}, {"member": "InAl7N8 (Cm)", "r²SCAN": 4.41, "HSE06": 4.28, "DD-RSH-CAM": 4.77}, {"member": "Al7BN8 (Cm)", "r²SCAN": 4.21, "HSE06": 4.13, "DD-RSH-CAM": 4.74}, {"member": "LaAlO3 (R-3c)", "r²SCAN": 4.22, "HSE06": 4.29, "DD-RSH-CAM": 4.99}, {"member": "GaAl7N8 (Cm)", "r²SCAN": 4.78, "HSE06": 4.62, "DD-RSH-CAM": 5.15}, {"member": "ScAl7N8 (Cm)", "r²SCAN": 4.34, "HSE06": 4.27, "DD-RSH-CAM": 4.8}, {"member": "AlN (P6_3mc)", "r²SCAN": 4.8, "HSE06": 4.65, "DD-RSH-CAM": 5.21}, {"member": "Y3Al5O12 (Ia-3d)", "r²SCAN": 5.02, "HSE06": 5.07, "DD-RSH-CAM": 6.18}, {"member": "MgAl2O4 (Fd-3m)", "r²SCAN": 5.13, "HSE06": 5.07, "DD-RSH-CAM": 6.39}, {"member": "Al2O3 (R-3c)", "r²SCAN": 5.22, "HSE06": 5.09, "DD-RSH-CAM": 6.23}, {"member": "AlF3 (R-3c)", "r²SCAN": 7.39, "HSE06": 7.3, "DD-RSH-CAM": 10.48}], "agreement": {"margin": 0.05, "all methods": {"on_each_member's_sign": {"agree": 26, "disagree": 0}, "on_each_pair's_order": {"agree": 309, "disagree": 3, "too_close_to_tell": 13}}, "HSE06 against DD-RSH-CAM": {"on_each_member's_sign": {"agree": 26, "disagree": 0}, "on_each_pair's_order": {"agree": 311, "disagree": 0, "too_close_to_tell": 14}, "mean_difference": -0.339, "mean_absolute_difference_as_percent_of_the_mean_size": 15.0, "mean_absolute_difference_in_changes_between_members_as_percent_of_their_mean_size": 25.9}, "r²SCAN against DD-RSH-CAM": {"on_each_member's_sign": {"agree": 21, "disagree": 0}, "on_each_pair's_order": {"agree": 198, "disagree": 3, "too_close_to_tell": 9}, "mean_difference": -0.357, "mean_absolute_difference_as_percent_of_the_mean_size": 15.4, "mean_absolute_difference_in_changes_between_members_as_percent_of_their_mean_size": 29.7}, "r²SCAN+rVV10 against DD-RSH-CAM": {"on_each_member's_sign": {"agree": 4, "disagree": 0}, "on_each_pair's_order": {"agree": 5, "disagree": 0, "too_close_to_tell": 1}, "mean_difference": 0.455, "mean_absolute_difference_as_percent_of_the_mean_size": 67.9, "mean_absolute_difference_in_changes_between_members_as_percent_of_their_mean_size": 30.4}}}, {"quantity": "formation energy from the elements at 0 K, with the Fermi level in mid-gap, in eV", "methods_and_checks": ["The guest comes from its element at 0 K, and any atom that it replaces returns to its own, so no compound limits their chemical potentials. The Fermi level is in the middle of HSE06's gap, and each method has its own lowest charge there. The elements have r²SCAN's structures and magnetic orders in each method, but for weak moments and moves worth under 0.05 eV, and any change that r²SCAN found in a larger supercell is added in each. Unless it's noted otherwise, the r²SCAN and rev-vdW-DF2 values are VASP's, shifted by our DFT code's difference from it on single points in r²SCAN. The HSE06 value comes from the same code and supercells as its levels, with no dispersion forces. The rev-vdW-DF2 value comes from single points in VASP on r²SCAN's structures and spins, at each charge within 0.5 eV of the lowest in r²SCAN. HSE06's and rev-vdW-DF2's formation energies haven't been checked against measurements."], "members": [{"member": "In3AlAs4 (P-43m)", "note": "HSE06's value rests on elemental V, and a hybrid is poorly suited to a metal with partly filled d bands.", "r²SCAN+rVV10": 1.01, "HSE06": 0.45, "rev-vdW-DF2": 1.51}, {"member": "GaAlSb2 (P-4m2)", "note": "HSE06's value rests on elemental V, and a hybrid is poorly suited to a metal with partly filled d bands.", "r²SCAN+rVV10": 1.28, "HSE06": 0.79, "rev-vdW-DF2": 1.75}, {"member": "Al2SbAs (P-4m2)", "note": "HSE06's value rests on elemental V, and a hybrid is poorly suited to a metal with partly filled d bands.", "r²SCAN+rVV10": 1.16, "HSE06": 0.61, "rev-vdW-DF2": 1.66}, {"member": "Ga7AlAs8 (F-43m)", "note": "HSE06's value rests on elemental V, and a hybrid is poorly suited to a metal with partly filled d bands.", "r²SCAN": 1.09, "HSE06": 0.61, "rev-vdW-DF2": 1.61}, {"member": "Al4Sb3As (P-43m)", "note": "HSE06's value rests on elemental V, and a hybrid is poorly suited to a metal with partly filled d bands.", "r²SCAN+rVV10": 1.2, "HSE06": 0.64, "rev-vdW-DF2": 1.73}, {"member": "Ga3AlAs4 (P-43m)", "note": "HSE06's value rests on elemental V, and a hybrid is poorly suited to a metal with partly filled d bands.", "r²SCAN": 1.09, "HSE06": 0.58, "rev-vdW-DF2": 1.65}, {"member": "Al8SbAs7 (F-43m)", "note": "HSE06's value rests on elemental V, and a hybrid is poorly suited to a metal with partly filled d bands.", "r²SCAN": 1.15, "HSE06": 0.64, "rev-vdW-DF2": 1.7}, {"member": "AlSb (F-43m)", "note": "HSE06's value rests on elemental V, and a hybrid is poorly suited to a metal with partly filled d bands.", "r²SCAN+rVV10": 1.3, "HSE06": 0.78, "rev-vdW-DF2": 1.82}, {"member": "GaAlAs2 (P-4m2)", "note": "HSE06's value rests on elemental V, and a hybrid is poorly suited to a metal with partly filled d bands.", "r²SCAN": 1.12, "HSE06": 0.63, "rev-vdW-DF2": 1.65}, {"member": "AlAs (F-43m)", "note": "HSE06's value rests on elemental V, and a hybrid is poorly suited to a metal with partly filled d bands.", "r²SCAN": 1.16, "HSE06": 0.64, "rev-vdW-DF2": 1.74}, {"member": "InAl3As4 (P-43m)", "note": "HSE06's value rests on elemental V, and a hybrid is poorly suited to a metal with partly filled d bands.", "r²SCAN": 1.11, "HSE06": 0.57, "rev-vdW-DF2": 1.7}, {"member": "Ga3AlP4 (P-43m)", "note": "HSE06's value rests on elemental V, and a hybrid is poorly suited to a metal with partly filled d bands.", "r²SCAN": 1.13, "HSE06": 0.61, "rev-vdW-DF2": 1.65}, {"member": "InAlP2 (P-4m2)", "note": "HSE06's value rests on elemental V, and a hybrid is poorly suited to a metal with partly filled d bands.", "r²SCAN": 1.02, "HSE06": 0.49, "rev-vdW-DF2": 1.55}, {"member": "AlP (F-43m)", "note": "HSE06's value rests on elemental V, and a hybrid is poorly suited to a metal with partly filled d bands.", "r²SCAN": 1.16, "HSE06": 0.62, "rev-vdW-DF2": 1.7}, {"member": "GaAl3P4 (P-43m)", "note": "HSE06's value rests on elemental V, and a hybrid is poorly suited to a metal with partly filled d bands.", "r²SCAN": 1.19, "HSE06": 0.64, "rev-vdW-DF2": 1.74}, {"member": "InAl3P4 (P-43m)", "note": "HSE06's value rests on elemental V, and a hybrid is poorly suited to a metal with partly filled d bands.", "r²SCAN": 1.11, "HSE06": 0.55, "rev-vdW-DF2": 1.66}, {"member": "YAl3N4 (Cm)", "note": "HSE06's value rests on elemental V, and a hybrid is poorly suited to a metal with partly filled d bands.", "r²SCAN": 0.95, "HSE06": 0.57, "rev-vdW-DF2": 1.28}, {"member": "InAl7N8 (Cm)", "note": "The charge in mid-gap is +1 in r²SCAN, 0 in HSE06, +1 in rev-vdW-DF2. HSE06's value rests on elemental V, and a hybrid is poorly suited to a metal with partly filled d bands.", "r²SCAN": 1.66, "HSE06": 1.16, "rev-vdW-DF2": 1.96}, {"member": "Al7BN8 (Cm)", "note": "The charge in mid-gap is +1 in r²SCAN, 0 in HSE06, +1 in rev-vdW-DF2. HSE06's value rests on elemental V, and a hybrid is poorly suited to a metal with partly filled d bands.", "r²SCAN": 1.81, "HSE06": 1.16, "rev-vdW-DF2": 2.07}, {"member": "LaAlO3 (R-3c)", "note": "The charge in mid-gap is +1 in r²SCAN, 0 in HSE06, +1 in rev-vdW-DF2. HSE06's value rests on elemental V, and a hybrid is poorly suited to a metal with partly filled d bands. The shift of VASP's values is 0.24 eV downwards.", "r²SCAN": 1.51, "HSE06": 1.09, "rev-vdW-DF2": 1.83}, {"member": "GaAl7N8 (Cm)", "note": "The charge in mid-gap is 0 in r²SCAN, 0 in HSE06, +1 in rev-vdW-DF2. HSE06's value rests on elemental V, and a hybrid is poorly suited to a metal with partly filled d bands.", "r²SCAN": 2.07, "HSE06": 1.32, "rev-vdW-DF2": 2.41}, {"member": "ScAl7N8 (Cm)", "note": "The charge in mid-gap is +1 in r²SCAN, 0 in HSE06, +1 in rev-vdW-DF2. HSE06's value rests on elemental V, and a hybrid is poorly suited to a metal with partly filled d bands.", "r²SCAN": 1.67, "HSE06": 1.05, "rev-vdW-DF2": 1.98}, {"member": "AlN (P6_3mc)", "note": "The charge in mid-gap is 0 in r²SCAN, 0 in HSE06, +1 in rev-vdW-DF2. HSE06's value rests on elemental V, and a hybrid is poorly suited to a metal with partly filled d bands.", "r²SCAN": 2.07, "HSE06": 1.31, "rev-vdW-DF2": 2.54}, {"member": "Y3Al5O12 (Ia-3d)", "note": "The charge in mid-gap is +1 in r²SCAN, 0 in HSE06, +1 in rev-vdW-DF2. HSE06's value rests on elemental V, and a hybrid is poorly suited to a metal with partly filled d bands. The shift of VASP's values is 0.23 eV downwards.", "r²SCAN": 1.69, "HSE06": 0.84, "rev-vdW-DF2": 2.01}, {"member": "MgAl2O4 (Fd-3m)", "note": "HSE06's value rests on elemental V, and a hybrid is poorly suited to a metal with partly filled d bands.", "r²SCAN": 1.96, "HSE06": 1.1, "rev-vdW-DF2": 2.61}, {"member": "Al2O3 (R-3c)", "note": "HSE06's value rests on elemental V, and a hybrid is poorly suited to a metal with partly filled d bands.", "r²SCAN": 2.15, "HSE06": 1.26, "rev-vdW-DF2": 2.79}], "agreement": {"margin": 0.1, "all methods": {"on_each_member's_sign": {"agree": 26, "disagree": 0}, "on_each_pair's_order": {"agree": 193, "disagree": 3, "too_close_to_tell": 129}}, "rev-vdW-DF2 against HSE06": {"on_each_member's_sign": {"agree": 26, "disagree": 0}, "on_each_pair's_order": {"agree": 193, "disagree": 3, "too_close_to_tell": 129}, "mean_difference": 1.06, "mean_absolute_difference_as_percent_of_the_mean_size": 133.2, "mean_absolute_difference_in_changes_between_members_as_percent_of_their_mean_size": 61.2}, "r²SCAN against HSE06": {"on_each_member's_sign": {"agree": 21, "disagree": 0}, "on_each_pair's_order": {"agree": 132, "disagree": 1, "too_close_to_tell": 77}, "mean_difference": 0.592, "mean_absolute_difference_as_percent_of_the_mean_size": 71.3, "mean_absolute_difference_in_changes_between_members_as_percent_of_their_mean_size": 48.7}, "r²SCAN+rVV10 against HSE06": {"on_each_member's_sign": {"agree": 5, "disagree": 0}, "on_each_pair's_order": {"agree": 6, "disagree": 0, "too_close_to_tell": 4}, "mean_difference": 0.536, "mean_absolute_difference_as_percent_of_the_mean_size": 82.0, "mean_absolute_difference_in_changes_between_members_as_percent_of_their_mean_size": 21.2}}}]}